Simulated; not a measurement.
{"formula": "VFeCoRu", "space_group": "Pmmm", "property": "magnetic ground state among collinear orders", "method": {"name": "r²SCAN", "program": "dft", "known_error": "On metals of V to Ni other than oxides and halides in our tests, it told rightly whether a magnet has a net moment or is an antiferromagnet in 82 of 96, made strong magnets' net moments 14% too large on average, and gave moments to 13 of 22 that have no magnetic order. Its competing phases and elements may have used any of our builds. Put on one zero, their energies agreed within 0.13 meV per atom in nine of ten, but about one magnetic run in fifty ended in another state."}, "notes": ["The moments are spins alone, and a site's is that within a sphere whose radius is about 0.4 of its atom's shortest bond.", "The polarisation is averaged over about 0.1 eV.", "Moments that are too large can reverse the polarisation's sign, as they do in iron.", "r²SCAN puts the magnetic metals Cr, Fe and Co too low in energy beside many of their compounds, so one that has been made can seem unstable, most of all where that element is among its competing phases.", "In our tests r²SCAN made most magnetic metals' net moments too large, a few by over half. A weak moment can be several times too large, and even a large one may not be real."], "caution": "Some of these results are doubtful; see the notes after them.", "values": {"magnetic_order": "ferromagnetic", "kind_of_order_is_decided_in_this_method": true, "net_moment_μB_per_formula_unit": 5.57, "magnetisation_T": 1.29, "site_moments_μB": {"V": 0.42, "Fe": 3.17, "Co": 1.81, "Ru": 0.4}, "spin_polarisation_at_fermi_level_percent": 32, "list_of_orders": [{"order": "parallel spins", "energy_meV_per_magnetic_atom": 0}, {"order": "spins opposed in none of the Co–Fe pairs at 2.51 Å and all of the Fe–Fe pairs at 4.19 Å", "energy_meV_per_magnetic_atom": 54}, {"order": "spins opposed in half of the Co–Fe pairs at 2.51 Å and none of the Fe–Fe pairs at 4.19 Å", "energy_meV_per_magnetic_atom": 167}, {"order": "Co opposed to Fe (spins opposed in all of the Co–Fe pairs at 2.51 Å and none of the Fe–Fe pairs at 4.19 Å) (1.3 μB on Co)", "energy_meV_per_magnetic_atom": 361}]}, "structure": {"cell": {"a": 2.96, "b": 4.02, "c": 4.226}, "sites": [["V", "1a", 0, 0, 0], ["Fe", "1g", 0, 0.5, 0.5], ["Co", "1d", 0.5, 0, 0.5], ["Ru", "1f", 0.5, 0.5, 0]], "relaxed_in": "r²SCAN", "starting_structure": "a calculated one from the Alexandria database"}, "ground_state": {"method": "r²SCAN", "program": "dft", "energy_above_hull_meV_per_atom": 137}, "notes_on_the_results": {"notes": ["By their coarse meshes of k-points, the list's energies can be several meV off.", "The crystal's relaxation moved far from the starting structure.", "This is the lowest state found from 28 collinear starts. The list's distances and energies, per Fe or Co atom, are from rougher runs with fewer k-points, on one structure close to the final one. With the two compared states relaxed and with the full k-points, the best other state lies 54 meV per Fe or Co atom higher. The list leaves out further states, from +215 up."]}}